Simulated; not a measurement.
{"formula": "RbNaNbCl6", "space_group": "P-31c", "property": "effective masses", "method": {"name": "r²SCAN+rVV10 without spin–orbit coupling or phonons, as the bare bands' conductivity masses, averaged over each edge's carriers at 300 K", "program": "The DFT code and BoltzTraP2 26.3.1"}, "notes": ["A carrier's mass is the harmonic mean over directions.", "The distance to the next band is the least at one k-point, among the states within 0.1 eV of the edge.", "The masses are averaged over magnetic domains.", "A density-of-states mass is that of one band with both spins which would hold as many carriers.", "The moments are held in their order, which a real crystal may have lost at 300 K. Another order, even of nearly the same energy, can halve or double a heavy mass.", "The remaining notes are on the crystal's structure and ground state.", "Without a U, the gap in r²SCAN+rVV10 of a compound with moments on an open d shell can be several times too narrow.", "r²SCAN+rVV10 can choose the wrong magnetic order, or give one to a crystal that really has none."], "caution": "Some of these results are doubtful; see the notes after them.", "structure": {"cell": {"a": 6.83, "c": 13.68}, "sites": [["Rb", "2b", 0, 0, 0], ["Na", "2c", "1/3", "2/3", 0.25], ["Nb", "2d", "2/3", "1/3", 0.25], ["Cl", "12i", 0.0366, 0.3876, 0.6462]], "relaxed_in": "r²SCAN+rVV10", "starting_structure": "a calculated one from the Alexandria database"}, "values": {"electron_mass_mₑ": 6.2, "electron_masses_by_direction_mₑ": {"in the ab plane": 5.3, "along c": 9.2}, "electron_density_of_states_mass_mₑ": 3.3, "effective_density_of_conduction_states_at_300_K_per_cm3": 1.5e+20, "conduction_bottom_at": "Γ", "distance_to_the_next_conduction_band_of_its_spin_eV": 0.0, "distance_to_the_conduction_bottom_of_the_other_spin_eV": 0.44, "hole_mass_mₑ": 8.3, "hole_masses_by_direction_mₑ": {"in the ab plane": 6.8, "along c": 15}, "hole_density_of_states_mass_mₑ": 3.9, "effective_density_of_valence_states_at_300_K_per_cm3": 2e+20, "valence_top_at": "M", "distance_to_the_next_valence_band_of_its_spin_eV": 0.0, "distance_to_the_valence_top_of_the_other_spin_eV": 2.59}, "ground_state": {"method": "r²SCAN+rVV10", "program": "dft", "energy_above_hull_meV_per_atom": 57, "magnetic_order": "ferromagnetic", "kind_of_order_is_decided_in_this_method": false}, "notes_on_the_results": {"notes": ["The gap of these bands, 0.42 eV, is well under HSE06's, 1.60, so their edges may be other states than the real ones, or have other shapes.", "A check of the slopes at some points suggests that the interpolation makes the electrons about 8% too heavy.", "The remaining notes are on the crystal's structure and ground state.", "The magnetic order is undecided, since the lowest states are too close to rank with confidence.", "The gap depends on the order: in r²SCAN+rVV10 and on the same k-points, another state, with opposed spins and no net moment, has a gap that is 0.08 eV wider.", "A distortion to a lower symmetry strains the crystal by up to 0.6% and shifts atoms by up to 0.04 Å, which is averaged out in the structure that is given."], "on_the_method": {"known_error": "We have no test on magnets or on bands as narrow as its electrons' and holes', whose masses depend strongly on the functional, and whose real carriers often hop as small polarons."}}, "run_times": {"this_property": ["r²SCAN+rVV10 single point with band energies, 5 runs (18 atoms, 75 k-points, spin-polarised): from 16 s (bands at 26 k-points) to 2.2 min (bands at 320 k-points) on 16 vCPUs, summing to 6.2 min.", "BoltzTraP2, band interpolation and Boltzmann transport (18 atoms, 8 bands, 149 irreducible k-points): 3 s on 4 vCPUs (AMD EPYC).", "Together these used 99 vCPU-minutes."]}}